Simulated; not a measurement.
{"formula": "Li2Zn(CO3)2", "space_group": "R-3", "property": "electric field gradients and quadrupole couplings", "method": {"name": "r²SCAN", "program": "dft", "known_error": "In our tests on 74 crystals, 83 quadrupole couplings of various elements lay typically 10% from the measured ones, and within 25% four times in five, though small ones can be far off."}, "notes": ["The gradients are for atoms at rest. Vzz is the tensor's principal value of largest size. A coupling is the size of eQVzz/h, for the isotope's tabulated quadrupole moment Q (Stone, IAEA, INDC(NDS)-0833, 2021).", "The remaining notes are on the crystal's structure and ground state.", "The gap in r²SCAN is typically 20 to 30% too narrow, by our tests."], "caution": "Some of these results are doubtful; see the notes after them.", "values": {"sites": {"Li": {"Vzz_1e21_V_per_m2": 0.059, "asymmetry": 0.0, "isotope": "7Li", "quadrupole_coupling_size_MHz": 0.057, "highest_NQR_line_MHz": 0.028}, "Zn": {"Vzz_1e21_V_per_m2": -1.46, "asymmetry": 0.0, "Vzz_axis": "along c", "isotope": "67Zn", "quadrupole_coupling_size_MHz": 4.31, "highest_NQR_line_MHz": 1.29}, "C": {"Vzz_1e21_V_per_m2": 3.08, "asymmetry": 0.0}, "O": {"Vzz_1e21_V_per_m2": 12.4, "asymmetry": 0.98, "isotope": "17O", "quadrupole_coupling_size_MHz": 7.68, "highest_NQR_line_MHz": 2.04}}}, "structure": {"cell": {"a": 4.686, "c": 15.776}, "sites": [["Li", "6c", 0, 0, 0.2007], ["Zn", "3a", 0, 0, 0], ["C", "6c", 0, 0, 0.4131], ["O", "18f", 0.0192, 0.2838, 0.5856]], "relaxed_in": "r²SCAN", "starting_structure": "a calculated one, made by putting other elements into a structure from the Materials Project or the Crystallography Open Database and relaxing it with the learned potential PET-OMat"}, "ground_state": {"method": "r²SCAN", "program": "dft", "energy_above_hull_meV_per_atom": 19, "magnetic_order": "none"}, "notes_on_the_results": {"notes": ["Where the asymmetry is near 1, Vzz's sign and axis say little."]}, "run_times": {"this_property": ["r²SCAN single point with electric field gradients (11 atoms, 432 k-points): 8 s on 4 vCPUs (Intel Xeon)."]}}